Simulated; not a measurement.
{"material": "amorphous SiO₂/largely crystalline HfO₂ with an oxide layer of 50% Al and 50% Ta", "family": "dipole layers between amorphous silica and largely crystalline hafnia", "design": {"dopant": "Ta", "codopant": "Al", "share": 50}, "added_cations_1e14_per_cm2": {"Al": 3.63, "Ta": 3.63}, "method": "Learned potentials made this structure. NEP89 quenched the two films, and PET-MAD relaxed them, and then, with every mass set to 25 u, melted the middle of the stack at 5000 K, held it at 3200 K for 4.5 ps, cooled it to 1400 K in 9 ps and then to 100 K, and relaxed it. r²SCAN at 500 eV (PAW, Γ point, dipole correction) then relaxed it for up to 12 steps, towards 0.12 eV/Å. Atoms tagged 0 stayed where the potentials put them, and those tagged 2 moved as one body. The undoped stacks' and crystalline oxides' values were calculated beforehand in the DFT code, with the same PAW files. A threshold shift is the vacuum step of a blank, which is the same stack with a layer of HfO₂, less this stack's.", "check_against_measurements": "This method missed its check: for six elements, differences between mean shifts were 0.32 V off, where 0.25 was allowed and predicting no change gives 0.44. That supports a large change's direction, and not its size. The other quantities are unchecked. Measured with Al alone, in other stacks: +40 mV for each 10¹⁴/cm² (Suarez-Segovia et al., IEEE Electron Device Letters), and +0.12 V for 0.56 nm of its oxide (Zheng et al., IEEE Transactions on Electron Devices, 2022).", "limits": "There is no silicon channel, gate metal or fixed charge, and the layer was put at the interface by hand. The potentials have no explicit long-range electrostatics. PET-MAD's energies favour large dipoles more than r²SCAN's do, so it probably exaggerates differences between layers. The slab's free faces can set its gap. The melt's height is fixed by an assumed volume for each oxide, which the added thickness mostly repeats.", "note": "This is one small glass. Its step scatters from glass to glass by 0.6 to 1.2 V, depending on the layer, so only the mean of many is a prediction. A state's shares are as the DFT code divides it among the atoms, and another division would give other shares.", "zero_of_the_shifts": "The blank only adds HfO₂ to HfO₂, which should shift nothing, yet its vacuum step lies 0.26 ± 0.05 V from that of the stack with no layer, for an unknown cause. So the zero of these shifts is unsure by about that much, and those from the blank were mostly more negative than the measured ones.", "threshold_shift_of_all_cells_V": {"mean": 0.101, "standard_error": 0.066, "cells": 125, "mean_from_the_stack_with_no_layer": 0.368}, "r2SCAN": {"vacuum_step_hafnia_less_silica_eV": -1.651, "slab_gap_eV": 4.157, "highest_filled_state_shares": {"O": 0.95, "Si": 0.03, "Hf": 0.01, "Al": 0.01, "Ta": 0.01}, "lowest_empty_state_shares": {"O": 0.35, "Si": 0.02, "Hf": 0.01, "Al": 0.0, "Ta": 0.61}, "threshold_shift_V": 0.033, "largest_force_left_eV_per_angstrom": 0.057, "dopants": {"Al": {"effective_coordination_number": 3.91, "oxygen_bond_angstrom": 1.776, "share_of_its_oxygens_on_Si": 0.53, "share_of_its_oxygens_on_Hf": 0.4}, "Ta": {"effective_coordination_number": 4.67, "oxygen_bond_angstrom": 1.92, "share_of_its_oxygens_on_Si": 0.56, "share_of_its_oxygens_on_Hf": 0.22}}, "Si_O_Si_bridges": 37, "oxygens_on_one_Si": 22, "O_O_bonds": 0}, "structure_from_the_learned_potentials": {"cell_angstrom": [10.5, 10.5, 29.0], "elements": "O O O O O O Si Si O Si Si O Si Si O O O Si O O O O O Si O Si O O O O O O Si O O Si Si Si O Si O O O O Si O O O Si O O Si Si Si O Si O O O Si O Si O O O Si O O O Si O O O Hf O Hf O O Hf O O O O O Hf Hf O O O O O O Hf O Hf O O O O Hf O O O O O O Hf Hf Hf Hf O O Hf O O O Hf Hf O O O Hf O O O Hf Hf Hf O Hf O O O Hf Hf O O Hf O O O O O Hf O O Al O O O Ta Ta O O O O Al O Ta O O O Ta Al O O Al O", "tags": "010010110101110000001111100001100101110110010101000011100010001111111111211221122212122212112112111122211112121122222122212122222121121112112111111111111111111111111111", "positions_angstrom": [[6.141, 8.973, 7.322], [8.297, 3.364, 10.894], [9.391, 1.949, 9.082], [10.166, 5.298, 6.276], [0.99, 7.582, 9.731], [6.963, 2.756, 8.435], [8.343, 3.211, 9.212], [0.202, 0.731, 14.234], [1.742, 6.793, 5.504], [5.129, 8.883, 10.242], [8.683, 5.002, 6.882], [8.836, 0.15, 11.091], [8.387, 6.612, 16.341], [4.085, 9.686, 12.729], [5.403, 3.307, 6.477], [3.148, 7.397, 7.681], [1.824, 9.548, 8.005], [3.17, 6.574, 6.276], [3.683, 3.306, 8.455], [4.172, 9.455, 9.072], [6.241, 9.878, 10.879], [5.123, 10.317, 18.287], [6.169, 3.709, 12.236], [2.774, 3.556, 9.879], [5.834, 7.588, 9.663], [0.199, 6.823, 6.027], [8.494, 9.266, 6.598], [4.538, 7.1, 5.548], [6.724, 8.22, 5.027], [1.864, 2.133, 10.0], [1.408, 9.746, 11.526], [7.877, 6.436, 6.661], [0.592, 8.653, 8.592], [1.952, 4.983, 9.791], [10.077, 9.801, 9.076], [9.038, 0.403, 9.518], [8.463, 7.646, 13.338], [7.451, 10.261, 11.88], [7.638, 0.006, 8.836], [7.483, 2.81, 12.236], [4.158, 8.638, 11.51], [3.407, 5.007, 6.528], [8.854, 4.558, 8.456], [7.806, 6.383, 12.588], [5.357, 8.448, 5.965], [8.289, 3.004, 16.332], [4.016, 9.436, 6.307], [0.197, 9.673, 13.911], [8.147, 7.855, 5.816], [7.968, 3.675, 6.197], [6.979, 1.038, 6.489], [7.304, 10.127, 7.31], [8.045, 2.302, 14.86], [5.749, 5.983, 9.809], [5.655, 8.319, 15.913], [4.506, 4.257, 7.444], [0.11, 7.644, 7.428], [5.345, 5.358, 8.357], [8.346, 3.231, 13.548], [3.329, 9.028, 7.756], [9.567, 7.525, 5.048], [6.842, 2.643, 6.825], [7.089, 1.267, 12.388], [9.974, 7.609, 12.752], [3.588, 0.676, 12.184], [9.164, 2.046, 17.318], [4.746, 5.649, 11.017], [1.37, 7.23, 14.825], [7.238, 5.508, 10.072], [1.108, 6.184, 10.572], [7.797, 9.082, 12.914], [6.52, 1.885, 14.987], [10.297, 3.653, 23.971], [3.219, 9.3, 18.565], [6.705, 7.848, 19.692], [10.295, 10.343, 22.446], [5.046, 9.225, 22.158], [5.008, 5.13, 18.488], [4.902, 6.636, 19.89], [5.045, 6.503, 21.959], [5.046, 3.973, 22.149], [6.794, 3.654, 23.968], [3.598, 2.572, 19.856], [8.545, 9.228, 22.153], [5.183, 1.307, 19.693], [6.796, 5.092, 22.439], [10.298, 6.459, 23.911], [10.293, 1.21, 23.923], [3.173, 7.946, 20.15], [1.545, 9.223, 22.154], [1.312, 3.28, 19.148], [8.969, 2.919, 18.75], [1.545, 7.751, 23.543], [1.606, 8.049, 18.129], [3.234, 4.054, 18.558], [8.546, 3.978, 22.157], [3.103, 8.773, 16.406], [2.014, 0.549, 18.106], [3.32, 0.095, 20.276], [6.36, 8.73, 17.825], [5.053, 1.252, 21.962], [8.546, 6.505, 21.956], [3.293, 8.899, 23.973], [2.942, 2.999, 16.834], [10.168, 7.883, 19.999], [9.782, 5.77, 16.595], [6.767, 4.104, 18.688], [1.546, 2.504, 23.548], [8.496, 6.872, 19.817], [5.045, 7.752, 23.546], [3.187, 5.37, 20.274], [6.786, 2.572, 20.003], [10.298, 5.09, 22.44], [3.296, 6.456, 23.915], [1.55, 6.5, 21.957], [10.294, 8.9, 23.97], [3.296, 10.337, 22.445], [4.751, 2.367, 15.782], [6.795, 6.46, 23.914], [6.796, 8.901, 23.972], [8.547, 1.258, 21.962], [1.691, 1.475, 19.892], [1.548, 3.971, 22.153], [8.179, 7.741, 17.567], [3.297, 3.65, 23.97], [3.297, 5.089, 22.44], [8.545, 7.755, 23.541], [5.047, 2.506, 23.544], [3.298, 1.208, 23.914], [8.439, 1.197, 19.88], [1.542, 1.251, 21.965], [6.684, 5.341, 20.356], [10.342, 0.585, 20.254], [6.796, 10.343, 22.447], [10.324, 4.536, 18.209], [10.398, 5.342, 20.121], [6.906, 5.832, 16.246], [8.546, 2.505, 23.548], [4.168, 3.426, 14.156], [1.709, 5.583, 17.966], [6.8, 1.211, 23.922], [8.402, 5.307, 18.547], [6.858, 0.048, 20.29], [1.408, 6.88, 19.852], [5.454, 2.674, 17.796], [9.224, 1.163, 14.824], [4.329, 9.484, 15.235], [0.618, 1.569, 12.84], [10.146, 5.585, 10.86], [3.782, 6.159, 16.163], [2.221, 7.087, 16.476], [1.865, 1.008, 11.554], [5.284, 9.828, 13.746], [5.069, 5.988, 13.834], [8.477, 7.464, 14.944], [8.574, 0.644, 17.843], [8.484, 5.582, 11.218], [2.964, 9.074, 13.77], [4.595, 4.566, 12.674], [1.809, 6.758, 11.957], [1.396, 1.022, 15.22], [4.044, 0.617, 15.831], [1.212, 8.209, 13.117], [5.435, 6.535, 15.475], [3.385, 3.52, 11.404], [0.186, 2.494, 17.026], [1.78, 1.666, 16.728], [4.676, 7.792, 18.23]]}, "structure_after_r2SCAN": {"cell_angstrom": [10.5, 10.5, 29.0], "elements": "O O O O O O Si Si O Si Si O Si Si O O O Si O O O O O Si O Si O O O O O O Si O O Si Si Si O Si O O O O Si O O O Si O O Si Si Si O Si O O O Si O Si O O O Si O O O Si O O O Hf O Hf O O Hf O O O O O Hf Hf O O O O O O Hf O Hf O O O O Hf O O O O O O Hf Hf Hf Hf O O Hf O O O Hf Hf O O O Hf O O O Hf Hf Hf O Hf O O O Hf Hf O O Hf O O O O O Hf O O Al O O O Ta Ta O O O O Al O Ta O O O Ta Al O O Al O", "tags": "010010110101110000001111100001100101110110010101000011100010001111111111211221122212122212112112111122211112121122222122212122222121121112112111111111111111111111111111", "positions_angstrom": [[6.141, 8.973, 7.322], [8.256, 3.405, 10.862], [9.391, 1.949, 9.082], [10.166, 5.298, 6.276], [0.974, 7.612, 9.752], [6.963, 2.756, 8.435], [8.345, 3.208, 9.197], [0.218, 0.918, 14.16], [1.742, 6.793, 5.504], [5.128, 8.905, 10.24], [8.683, 5.002, 6.882], [8.818, 0.182, 11.085], [8.303, 6.804, 16.291], [4.093, 9.812, 12.652], [5.403, 3.307, 6.477], [3.148, 7.397, 7.681], [1.824, 9.548, 8.005], [3.17, 6.574, 6.276], [3.683, 3.306, 8.455], [4.172, 9.455, 9.072], [6.209, 9.952, 10.84], [5.061, 10.551, 18.238], [6.074, 3.739, 12.184], [2.731, 3.599, 9.832], [5.827, 7.604, 9.676], [0.199, 6.823, 6.027], [8.494, 9.266, 6.598], [4.538, 7.1, 5.548], [6.724, 8.22, 5.027], [1.786, 2.21, 9.883], [1.432, 9.91, 11.489], [7.877, 6.436, 6.661], [0.592, 8.653, 8.592], [1.955, 5.047, 9.771], [10.077, 9.801, 9.076], [9.04, 0.403, 9.513], [8.456, 7.733, 13.277], [7.414, 10.325, 11.849], [7.638, 0.006, 8.836], [7.413, 2.879, 12.188], [4.162, 8.674, 11.514], [3.407, 5.007, 6.528], [8.854, 4.558, 8.456], [7.858, 6.416, 12.583], [5.357, 8.448, 5.965], [8.302, 3.228, 16.209], [4.016, 9.436, 6.307], [0.218, 9.855, 13.855], [8.147, 7.855, 5.816], [7.968, 3.675, 6.197], [6.979, 1.038, 6.489], [7.304, 10.127, 7.31], [8.041, 2.458, 14.785], [5.743, 6.0, 9.798], [5.579, 8.471, 15.823], [4.506, 4.257, 7.444], [0.11, 7.644, 7.428], [5.345, 5.358, 8.357], [8.289, 3.373, 13.46], [3.329, 9.028, 7.756], [9.567, 7.525, 5.048], [6.842, 2.643, 6.825], [7.064, 1.332, 12.353], [9.964, 7.786, 12.674], [3.64, 0.781, 12.056], [9.122, 2.293, 17.254], [4.68, 5.636, 10.953], [1.324, 7.445, 14.753], [7.232, 5.555, 10.088], [1.108, 6.222, 10.593], [7.729, 9.131, 12.868], [6.522, 2.027, 14.949], [10.208, 4.019, 23.906], [3.149, 9.583, 18.491], [6.616, 8.166, 19.604], [10.206, 10.71, 22.38], [4.957, 9.592, 22.093], [4.914, 5.346, 18.445], [4.82, 6.919, 19.816], [4.956, 6.87, 21.894], [4.957, 4.34, 22.084], [6.705, 4.02, 23.903], [3.526, 2.871, 19.735], [8.456, 9.595, 22.087], [5.12, 1.61, 19.599], [6.706, 5.458, 22.374], [10.209, 6.826, 23.845], [10.204, 1.576, 23.857], [3.092, 8.269, 20.087], [1.456, 9.59, 22.088], [1.214, 3.578, 19.123], [8.879, 3.19, 18.664], [1.456, 8.118, 23.477], [1.538, 8.328, 18.053], [3.094, 4.374, 18.495], [8.458, 4.345, 22.091], [3.045, 9.002, 16.329], [1.949, 0.814, 18.042], [3.248, 0.412, 20.208], [6.264, 8.967, 17.726], [4.964, 1.619, 21.896], [8.457, 6.872, 21.891], [3.204, 9.266, 23.907], [2.947, 3.212, 16.811], [10.072, 8.194, 19.9], [9.7, 5.978, 16.556], [6.689, 4.37, 18.652], [1.457, 2.871, 23.482], [8.403, 7.18, 19.74], [4.956, 8.119, 23.48], [3.087, 5.698, 20.207], [6.717, 2.894, 20.002], [10.209, 5.456, 22.374], [3.207, 6.823, 23.849], [1.461, 6.867, 21.891], [10.205, 9.267, 23.904], [3.206, 10.704, 22.379], [4.763, 2.513, 15.767], [6.706, 6.826, 23.848], [6.707, 9.268, 23.906], [8.458, 1.624, 21.896], [1.623, 1.762, 19.819], [1.458, 4.338, 22.087], [8.082, 7.959, 17.485], [3.208, 4.017, 23.904], [3.208, 5.456, 22.374], [8.456, 8.122, 23.476], [4.958, 2.872, 23.478], [3.209, 1.575, 23.848], [8.356, 1.498, 19.819], [1.453, 1.618, 21.899], [6.59, 5.68, 20.292], [10.263, 0.898, 20.205], [6.707, 10.71, 22.381], [10.227, 4.809, 18.184], [10.311, 5.666, 20.073], [6.827, 6.012, 16.207], [8.457, 2.872, 23.483], [4.106, 3.509, 14.126], [1.605, 5.86, 17.903], [6.711, 1.577, 23.856], [8.317, 5.57, 18.524], [6.774, 0.373, 20.234], [1.318, 7.206, 19.785], [5.528, 2.83, 17.746], [9.228, 1.334, 14.728], [4.279, 9.655, 15.142], [0.644, 1.739, 12.769], [10.163, 5.585, 10.887], [3.698, 6.367, 16.1], [2.152, 7.334, 16.409], [1.906, 1.19, 11.491], [5.275, 9.989, 13.682], [5.025, 6.052, 13.78], [8.445, 7.614, 14.885], [8.504, 0.908, 17.788], [8.497, 5.596, 11.212], [2.962, 9.237, 13.712], [4.518, 4.624, 12.641], [1.81, 6.831, 11.962], [1.388, 1.252, 15.163], [4.058, 0.779, 15.785], [1.2, 8.394, 13.016], [5.354, 6.686, 15.405], [3.263, 3.492, 11.399], [0.152, 2.723, 16.999], [1.732, 1.928, 16.664], [4.584, 8.021, 18.148]]}, "run_times": ["melt and quench of 2 cells with the learned potential PET-MAD, 64 runs (168 atoms): 2,241 to 5,120 s each on 4 vCPUs (AMD EPYC, Intel Xeon).", "r²SCAN relaxation, 128 runs (168 atoms): 85 to 1,260 s each on 16 vCPUs (AMD EPYC, Intel Xeon).", "HSE06 single point, 3 runs (168 atoms): 426 to 1,190 s each on 16 vCPUs (AMD EPYC, Intel Xeon)."]}